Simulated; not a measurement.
{"series": "The ions of Mo(NtBu)2X, in the gas", "what_changes": "the ligand X", "about": "These values are gathered from the members' own records, and the series may have further members that aren't given here. A pair of members is compared in the methods that have both. The methods disagree on it if two put it in opposite orders, each by more than any stated margin, and it's otherwise too close to tell if one is within that margin. Signs are counted likewise. A percentage is null where the mean size is within the margin. Agreement between methods doesn't show that they're right.", "quantities": [{"quantity": "the vertical ionisation energy, in eV", "methods_and_checks": ["Single points in PySCF, in a triple-zeta basis with diffuse functions (quadruple zeta for CCSD(T)), on ωB97X-D3(BJ) structures, with a shared spin–orbit shift and, unless the value is vertical, zero-point energy. A member may never have been made. The check that follows covers only the members that are marked as within it. On 24 measured vertical ionisation energies of transition metals' compounds (d⁰ and d¹⁰ halides and oxides, metallocenes and two carbonyls), ωB97M-V is off by a mean of 0.22 eV (2.3%), which passes the limit of 5% that was set beforehand, as do its trends."], "members": [{"member": "Mo(NtBu)2H (X = H)", "ωB97M-V": 7.08, "PBE0-D3(BJ)": 6.96, "r²SCAN-D4": 6.89, "B2GP-PLYP-D3(BJ)": 6.6}, {"member": "Mo(NtBu)2Me (X = Me)", "ωB97M-V": 6.94, "PBE0-D3(BJ)": 6.81, "r²SCAN-D4": 6.74, "B2GP-PLYP-D3(BJ)": 6.49}, {"member": "Mo(NtBu)2Cl (X = Cl)", "note": "In the reference determinant of B2GP-PLYP-D3(BJ), Mo(NtBu)2Cl is a mixture of spins (⟨S²⟩ is 0.91, against 0.75 for a pure doublet), which makes B2GP-PLYP-D3(BJ) less sure.", "ωB97M-V": 7.84, "PBE0-D3(BJ)": 7.74, "r²SCAN-D4": 7.64, "B2GP-PLYP-D3(BJ)": 7.39}, {"member": "Mo(NtBu)2Br (X = Br)", "note": "In the reference determinant of B2GP-PLYP-D3(BJ), Mo(NtBu)2Br is a mixture of spins (⟨S²⟩ is 0.91, against 0.75 for a pure doublet), which makes B2GP-PLYP-D3(BJ) less sure.", "ωB97M-V": 7.77, "PBE0-D3(BJ)": 7.65, "r²SCAN-D4": 7.55, "B2GP-PLYP-D3(BJ)": 7.28}, {"member": "Mo(NtBu)2(NH2) (X = NH2, amido)", "ωB97M-V": 7.14, "PBE0-D3(BJ)": 7.03, "r²SCAN-D4": 6.94, "B2GP-PLYP-D3(BJ)": 6.76}, {"member": "Mo(NtBu)2(NMe2) (X = NMe2, dimethylamido)", "ωB97M-V": 6.9, "PBE0-D3(BJ)": 6.76, "r²SCAN-D4": 6.67, "B2GP-PLYP-D3(BJ)": 6.47}, {"member": "Mo(NtBu)2(OH) (X = OH, hydroxo)", "ωB97M-V": 7.55, "PBE0-D3(BJ)": 7.45, "r²SCAN-D4": 7.36, "B2GP-PLYP-D3(BJ)": 7.19}], "agreement": {"margin": 0.05, "all methods": {"on_each_member's_sign": {"agree": 7, "disagree": 0}, "on_each_pair's_order": {"agree": 19, "disagree": 0, "too_close_to_tell": 2}}, "PBE0-D3(BJ) against ωB97M-V": {"on_each_member's_sign": {"agree": 7, "disagree": 0}, "on_each_pair's_order": {"agree": 20, "disagree": 0, "too_close_to_tell": 1}, "mean_difference": -0.117, "mean_absolute_difference_as_percent_of_the_mean_size": 1.6, "mean_absolute_difference_in_changes_between_members_as_percent_of_their_mean_size": 3.8}, "r²SCAN-D4 against ωB97M-V": {"on_each_member's_sign": {"agree": 7, "disagree": 0}, "on_each_pair's_order": {"agree": 19, "disagree": 0, "too_close_to_tell": 2}, "mean_difference": -0.204, "mean_absolute_difference_as_percent_of_the_mean_size": 2.8, "mean_absolute_difference_in_changes_between_members_as_percent_of_their_mean_size": 3.6}, "B2GP-PLYP-D3(BJ) against ωB97M-V": {"on_each_member's_sign": {"agree": 7, "disagree": 0}, "on_each_pair's_order": {"agree": 20, "disagree": 0, "too_close_to_tell": 1}, "mean_difference": -0.434, "mean_absolute_difference_as_percent_of_the_mean_size": 5.9, "mean_absolute_difference_in_changes_between_members_as_percent_of_their_mean_size": 12.3}}}, {"quantity": "the adiabatic ionisation energy, in eV", "methods_and_checks": ["Single points in PySCF, in a triple-zeta basis with diffuse functions (quadruple zeta for CCSD(T)), on ωB97X-D3(BJ) structures, with a shared spin–orbit shift and, unless the value is vertical, zero-point energy. A member may never have been made. Each ion has the lowest form that any start reached. Other isomers weren't searched for, and may lie lower. The check that follows covers only the members that are marked as within it. On 23 measured adiabatic ionisation energies of transition metals' compounds (small oxides, carbonyls, Cp compounds and three monofluorides), ωB97M-V is off by a mean of 0.22 eV (2.9%), which passes the limit of 5% that was set beforehand, as do its trends."], "members": [{"member": "Mo(NtBu)2H (X = H)", "ωB97M-V": 6.64, "PBE0-D3(BJ)": 6.49, "r²SCAN-D4": 6.48, "B2GP-PLYP-D3(BJ)": 6.18}, {"member": "Mo(NtBu)2Me (X = Me)", "ωB97M-V": 6.57, "PBE0-D3(BJ)": 6.41, "r²SCAN-D4": 6.39, "B2GP-PLYP-D3(BJ)": 6.09}, {"member": "Mo(NtBu)2Cl (X = Cl)", "note": "In the reference determinant of B2GP-PLYP-D3(BJ), Mo(NtBu)2Cl is a mixture of spins (⟨S²⟩ is 0.91, against 0.75 for a pure doublet), which makes B2GP-PLYP-D3(BJ) less sure.", "ωB97M-V": 7.39, "PBE0-D3(BJ)": 7.23, "r²SCAN-D4": 7.16, "B2GP-PLYP-D3(BJ)": 6.83}, {"member": "Mo(NtBu)2Br (X = Br)", "note": "In the reference determinant of B2GP-PLYP-D3(BJ), Mo(NtBu)2Br is a mixture of spins (⟨S²⟩ is 0.91, against 0.75 for a pure doublet), which makes B2GP-PLYP-D3(BJ) less sure.", "ωB97M-V": 7.34, "PBE0-D3(BJ)": 7.16, "r²SCAN-D4": 7.1, "B2GP-PLYP-D3(BJ)": 6.75}, {"member": "Mo(NtBu)2(NH2) (X = NH2, amido)", "ωB97M-V": 6.72, "PBE0-D3(BJ)": 6.54, "r²SCAN-D4": 6.49, "B2GP-PLYP-D3(BJ)": 6.25}, {"member": "Mo(NtBu)2(NMe2) (X = NMe2, dimethylamido)", "ωB97M-V": 6.47, "PBE0-D3(BJ)": 6.28, "r²SCAN-D4": 6.22, "B2GP-PLYP-D3(BJ)": 5.94}, {"member": "Mo(NtBu)2(OH) (X = OH, hydroxo)", "ωB97M-V": 7.1, "PBE0-D3(BJ)": 6.94, "r²SCAN-D4": 6.86, "B2GP-PLYP-D3(BJ)": 6.63}], "agreement": {"margin": 0.05, "all methods": {"on_each_member's_sign": {"agree": 7, "disagree": 0}, "on_each_pair's_order": {"agree": 19, "disagree": 0, "too_close_to_tell": 2}}, "PBE0-D3(BJ) against ωB97M-V": {"on_each_member's_sign": {"agree": 7, "disagree": 0}, "on_each_pair's_order": {"agree": 19, "disagree": 0, "too_close_to_tell": 2}, "mean_difference": -0.169, "mean_absolute_difference_as_percent_of_the_mean_size": 2.4, "mean_absolute_difference_in_changes_between_members_as_percent_of_their_mean_size": 3.8}, "r²SCAN-D4 against ωB97M-V": {"on_each_member's_sign": {"agree": 7, "disagree": 0}, "on_each_pair's_order": {"agree": 19, "disagree": 0, "too_close_to_tell": 2}, "mean_difference": -0.219, "mean_absolute_difference_as_percent_of_the_mean_size": 3.2, "mean_absolute_difference_in_changes_between_members_as_percent_of_their_mean_size": 8.4}, "B2GP-PLYP-D3(BJ) against ωB97M-V": {"on_each_member's_sign": {"agree": 7, "disagree": 0}, "on_each_pair's_order": {"agree": 20, "disagree": 0, "too_close_to_tell": 1}, "mean_difference": -0.509, "mean_absolute_difference_as_percent_of_the_mean_size": 7.4, "mean_absolute_difference_in_changes_between_members_as_percent_of_their_mean_size": 13.2}}}, {"quantity": "the adiabatic electron affinity, in eV", "methods_and_checks": ["Single points in PySCF, in a triple-zeta basis with diffuse functions (quadruple zeta for CCSD(T)), on ωB97X-D3(BJ) structures, with a shared spin–orbit shift and, unless the value is vertical, zero-point energy. A member may never have been made. Each ion has the lowest form that any start reached. Other isomers weren't searched for, and may lie lower. The check that follows covers only the members that are marked as within it. On 36 measured adiabatic electron affinities of transition metals' compounds (mostly oxides and carbonyls, with only two halides), ωB97M-V is off by a mean of 0.20 eV (9.8%), which passes the limit of 12% that was set beforehand, as do its trends."], "members": [{"member": "Mo(NtBu)2H (X = H)", "note": "The singlet of Mo(NtBu)2H⁻ lies too close to its triplet to be sure of its spin.", "ωB97M-V": 1.4, "PBE0-D3(BJ)": 1.28, "r²SCAN-D4": 1.22, "B2GP-PLYP-D3(BJ)": 1.01}, {"member": "Mo(NtBu)2Me (X = Me)", "note": "The methods disagree on the spin of Mo(NtBu)2Me⁻: the triplet is lower in PBE0-D3(BJ), by up to 0.04 eV. The relaxed Mo(NtBu)2Me⁻ is taken as the singlet in every method.", "ωB97M-V": 1.26, "PBE0-D3(BJ)": 0.99, "r²SCAN-D4": 0.96, "B2GP-PLYP-D3(BJ)": 1.04}, {"member": "Mo(NtBu)2Cl (X = Cl)", "note": "In the reference determinant of B2GP-PLYP-D3(BJ), Mo(NtBu)2Cl is a mixture of spins (⟨S²⟩ is 0.91, against 0.75 for a pure doublet), which makes B2GP-PLYP-D3(BJ) less sure.", "ωB97M-V": 1.75, "PBE0-D3(BJ)": 1.48, "r²SCAN-D4": 1.44, "B2GP-PLYP-D3(BJ)": 1.68}, {"member": "Mo(NtBu)2Br (X = Br)", "note": "In the reference determinant of B2GP-PLYP-D3(BJ), Mo(NtBu)2Br is a mixture of spins (⟨S²⟩ is 0.91, against 0.75 for a pure doublet), which makes B2GP-PLYP-D3(BJ) less sure.", "ωB97M-V": 1.78, "PBE0-D3(BJ)": 1.53, "r²SCAN-D4": 1.52, "B2GP-PLYP-D3(BJ)": 1.71}, {"member": "Mo(NtBu)2(NH2) (X = NH2, amido)", "ωB97M-V": 1.23, "PBE0-D3(BJ)": 0.98, "r²SCAN-D4": 0.95, "B2GP-PLYP-D3(BJ)": 1.05}, {"member": "Mo(NtBu)2(NMe2) (X = NMe2, dimethylamido)", "ωB97M-V": 1.23, "PBE0-D3(BJ)": 0.99, "r²SCAN-D4": 0.97, "B2GP-PLYP-D3(BJ)": 1.04}, {"member": "Mo(NtBu)2(OH) (X = OH, hydroxo)", "ωB97M-V": 1.43, "PBE0-D3(BJ)": 1.19, "r²SCAN-D4": 1.15, "B2GP-PLYP-D3(BJ)": 1.31}], "agreement": {"margin": 0.05, "all methods": {"on_each_member's_sign": {"agree": 7, "disagree": 0}, "on_each_pair's_order": {"agree": 13, "disagree": 1, "too_close_to_tell": 7}}, "PBE0-D3(BJ) against ωB97M-V": {"on_each_member's_sign": {"agree": 7, "disagree": 0}, "on_each_pair's_order": {"agree": 16, "disagree": 0, "too_close_to_tell": 5}, "mean_difference": -0.234, "mean_absolute_difference_as_percent_of_the_mean_size": 16.3, "mean_absolute_difference_in_changes_between_members_as_percent_of_their_mean_size": 18.2}, "r²SCAN-D4 against ωB97M-V": {"on_each_member's_sign": {"agree": 7, "disagree": 0}, "on_each_pair's_order": {"agree": 16, "disagree": 0, "too_close_to_tell": 5}, "mean_difference": -0.267, "mean_absolute_difference_as_percent_of_the_mean_size": 18.6, "mean_absolute_difference_in_changes_between_members_as_percent_of_their_mean_size": 17.1}, "B2GP-PLYP-D3(BJ) against ωB97M-V": {"on_each_member's_sign": {"agree": 7, "disagree": 0}, "on_each_pair's_order": {"agree": 13, "disagree": 0, "too_close_to_tell": 8}, "mean_difference": -0.177, "mean_absolute_difference_as_percent_of_the_mean_size": 12.3, "mean_absolute_difference_in_changes_between_members_as_percent_of_their_mean_size": 46.5}}}, {"quantity": "the peak of the total cross section for ionisation by electrons, in Å²", "methods_and_checks": ["The binary-encounter-Bethe (BEB) model, on PySCF's Hartree–Fock orbitals with its threshold moved to DFT's ionisation energy, or on G₀W₀'s levels from ωB97X-D3(BJ). Both have core potentials beyond Ne. On 1 measured peak cross section of a transition metal's compound, BEB on Hartree–Fock's levels is off by 0.30 Å² (2.0%), but that is too few to judge."], "members": [{"member": "Mo(NtBu)2H (X = H)", "BEB on Hartree–Fock's levels": 29.4, "BEB on G₀W₀'s levels": 34.5}, {"member": "Mo(NtBu)2Me (X = Me)", "BEB on Hartree–Fock's levels": 32.3, "BEB on G₀W₀'s levels": 37.8}, {"member": "Mo(NtBu)2Cl (X = Cl)", "note": "In the reference determinant of B2GP-PLYP-D3(BJ), Mo(NtBu)2Cl is a mixture of spins (⟨S²⟩ is 0.91, against 0.75 for a pure doublet), which makes B2GP-PLYP-D3(BJ) less sure.", "BEB on Hartree–Fock's levels": 31.5, "BEB on G₀W₀'s levels": 36.5}, {"member": "Mo(NtBu)2Br (X = Br)", "note": "In the reference determinant of B2GP-PLYP-D3(BJ), Mo(NtBu)2Br is a mixture of spins (⟨S²⟩ is 0.91, against 0.75 for a pure doublet), which makes B2GP-PLYP-D3(BJ) less sure.", "BEB on Hartree–Fock's levels": 32.3, "BEB on G₀W₀'s levels": 37.4}, {"member": "Mo(NtBu)2(NH2) (X = NH2, amido)", "BEB on Hartree–Fock's levels": 31.6, "BEB on G₀W₀'s levels": 37.2}, {"member": "Mo(NtBu)2(NMe2) (X = NMe2, dimethylamido)", "BEB on Hartree–Fock's levels": 37.2, "BEB on G₀W₀'s levels": 43.4}, {"member": "Mo(NtBu)2(OH) (X = OH, hydroxo)", "BEB on Hartree–Fock's levels": 30.3, "BEB on G₀W₀'s levels": 35.7}], "agreement": {"BEB on G₀W₀'s levels against BEB on Hartree–Fock's levels": {"on_each_member's_sign": {"agree": 7, "disagree": 0}, "on_each_pair's_order": {"agree": 20, "disagree": 0, "too_close_to_tell": 1}, "mean_difference": 5.41, "mean_absolute_difference_as_percent_of_the_mean_size": 16.9, "mean_absolute_difference_in_changes_between_members_as_percent_of_their_mean_size": 17.7}}}, {"quantity": "the mean static electronic polarisability, in Å³", "methods_and_checks": ["ωB97M-V without its VV10 term, in PySCF, with all electrons in x2c-TZVPPall and diffuse functions. The polarisability is the electronic part alone, from the dipole in small static fields. The check that follows covers only the members that are marked as within it. On 16 measured polarisabilities (of hydrides, halides, three metallocenes and OsO4), ωB97M-V is off by a mean of 0.31 Å³ (3.6%), which passes the limit of 6% that was set beforehand, as do its trends."], "members": [{"member": "Mo(NtBu)2H (X = H)", "ωB97M-V": 25.2}, {"member": "Mo(NtBu)2Me (X = Me)", "ωB97M-V": 27.1}, {"member": "Mo(NtBu)2Cl (X = Cl)", "note": "In the reference determinant of B2GP-PLYP-D3(BJ), Mo(NtBu)2Cl is a mixture of spins (⟨S²⟩ is 0.91, against 0.75 for a pure doublet), which makes B2GP-PLYP-D3(BJ) less sure.", "ωB97M-V": 26.7}, {"member": "Mo(NtBu)2Br (X = Br)", "note": "In the reference determinant of B2GP-PLYP-D3(BJ), Mo(NtBu)2Br is a mixture of spins (⟨S²⟩ is 0.91, against 0.75 for a pure doublet), which makes B2GP-PLYP-D3(BJ) less sure.", "ωB97M-V": 27.9}, {"member": "Mo(NtBu)2(NH2) (X = NH2, amido)", "ωB97M-V": 26.3}, {"member": "Mo(NtBu)2(NMe2) (X = NMe2, dimethylamido)", "ωB97M-V": 30.6}, {"member": "Mo(NtBu)2(OH) (X = OH, hydroxo)", "ωB97M-V": 25.2}]}]}